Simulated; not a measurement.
{"formula": "Cs2ZnSn3Se8", "space_group": "P2_12_12_1", "property": "relaxed structure and ground state", "method": {"name": "AM05", "program": "VASP 6.6.1", "in_general": "The crystal is relaxed with density functional theory in VASP, a plane-wave PAW code, using AM05, a GGA functional, with spin. DFT starts from a learned potential's guess (PET-MAD or PET-OMat) where that lies near the starting structure, and from the starting structure too where the guess goes far. A few collinear magnetic orders are tried wherever a moment survives, and the relaxation keeps the starting symmetry unless such an order lowers it. All this is at 0 K, for perfectly ordered crystals, without zero-point energy, spin–orbit coupling, a Hubbard U or long-range dispersion forces. VASP gives the energies, forces and stresses, and our own optimiser moves the atoms and the cell, with the stress corrected for the finite cutoff."}, "values": {"volume_Å3_per_atom": 35.84, "density_g_per_cm3": 4.37, "formation_energy_eV_per_atom": -0.671, "band_gap_eV": 1.35, "least_direct_gap_eV": 1.35, "magnetic_order": "none"}, "structure": {"cell": {"a": 7.829, "b": 13.735, "c": 18.664}, "sites": [["Cs", "4a", 0.1844, 0.2001, 0.1684], ["Cs", "4a", 0.2719, 0.1376, 0.5556], ["Zn", "4a", 0.0139, 1.0078, 0.3472], ["Sn", "4a", 0.0039, 0.4825, 0.6426], ["Sn", "4a", 0.2084, 0.4426, 0.9842], ["Sn", "4a", 0.2547, 0.459, 0.3157], ["Se", "4a", 0.0089, 0.094, 0.9693], ["Se", "4a", 0.0056, 0.1097, 0.7555], ["Se", "4a", 0.036, 0.9216, 0.2309], ["Se", "4a", 0.0383, 0.8865, 0.4432], ["Se", "4a", 0.2306, 0.6186, 0.1503], ["Se", "4a", 0.199, 0.365, 0.8581], ["Se", "4a", 0.2112, 0.6211, 0.941], ["Se", "4a", 0.2484, 0.1276, 0.3569]], "relaxed_in": "AM05", "starting_structure": "a measured one from the Crystallography Open Database", "before_relaxation": {"space_group": "P2_12_12_1", "cell": {"a": 7.815, "b": 12.653, "c": 18.375}, "sites": [["Cs", "4a", 0.2308, 0.1818, 0.1561], ["Cs", "4a", 0.2489, 0.1285, 0.5534], ["Zn", "4a", 0.015, 0.9987, 0.3469], ["Sn", "4a", 0.0018, 0.4866, 0.6508], ["Sn", "4a", 0.2285, 0.4298, 0.9851], ["Sn", "4a", 0.2385, 0.4483, 0.3186], ["Se", "4a", 0.0099, 0.1189, 0.9552], ["Se", "4a", 0.0125, 0.1146, 0.7405], ["Se", "4a", 0.0327, 0.8893, 0.2356], ["Se", "4a", 0.0377, 0.8777, 0.4527], ["Se", "4a", 0.2321, 0.62, 0.1561], ["Se", "4a", 0.2399, 0.357, 0.8555], ["Se", "4a", 0.2422, 0.6245, 0.9492], ["Se", "4a", 0.2482, 0.1313, 0.3517]]}}, "measured": ["Measured at an unlisted temperature: a = 7.815 Å, b = 12.653 Å and c = 18.375 Å (Morris et al., Chemistry of Materials, 2013; COD 4001812). The relaxed volume is 10.5% larger. In the measured cell, the relaxed fractional coordinates put the farthest atom 0.49 Å from its measured place. One Cs atom's nearest Cs in the measured crystal lies at 4.36 Å, and in the relaxed one those two lie 5.11 Å apart. Either the calculation or the measurement may be at fault, since published coordinates are often much less sure than the cell."], "notes_on_the_results": {"notes": ["Relaxed Cs₂ZnSn₃Se₈: space group P2_12_12_1, 56 atoms in the primitive cell, 35.84 Å³ per atom, 4.37 g/cm³", "Neighbours: Cs1 has 8 Se at 3.69 to 4.22 Å [1 more Se at 4.59 Å]. Cs2 has 9 Se at 3.69 to 4.43 Å and 1 Sn at 4.44 Å [1 more Se at 5.20 Å]. Zn has 4 Se (2 at 2.45, 1 at 2.47 and 1 at 2.48 Å) [ZnSe₄ tetrahedron, angles 100 to 118°]. Sn1, Sn2 and Sn3 have 4 Se at 2.48 to 2.60 Å [SnSe₄ tetrahedron, angles 96 to 118°]. Se1, Se2 and Se6 have 2 Sn at 2.55 to 2.59 Å (84 to 97° apart) and 2 Cs at 3.89 to 4.29 Å. Se3 has 1 Zn at 2.48 Å, 1 Sn at 2.49 Å (Zn–Se–Sn 98°) and 3 Cs (1 at 3.69, 1 at 3.97 and 1 at 4.16 Å). Se4 has 1 Zn at 2.45 Å, 1 Sn at 2.48 Å (Zn–Se–Sn 97°) and 2 Cs at 3.73 and 4.43 Å. Se5 has 1 Zn at 2.45 Å, 1 Sn at 2.50 Å (Zn–Se–Sn 108°) and 1 Cs at 3.79 Å. Se7 has 2 Sn at 2.58 and 2.60 Å (83° apart) and 3 Cs (1 at 3.79, 1 at 3.95 and 1 at 4.05 Å). Se8 has 1 Zn at 2.47 Å, 1 Sn at 2.51 Å (Zn–Se–Sn 101°) and 2 Cs at 3.69 and 3.72 Å. The shortest Sn–Sn distance is 3.44 Å and Zn–Sn 3.71 Å.", "DFT ends in this structure both from the starting structure and from a learned potential's guess.", "Formation energy: −0.671 eV per atom, from bcc Cs (space group Im-3m), hcp Zn (space group P6_3/mmc), grey Sn (space group Fd-3m) and trigonal Se (space group P3_121).", "Magnetism: no moments survive from a start with parallel spins.", "Band gap (AM05): 1.35 eV, direct, at Γ."]}, "run_times": {"this_calculation": ["The learned potential PET-MAD, first guess at the structure, which DFT may not use (56 atoms): 26 s on 4 vCPUs (AMD EPYC).", "VASP, AM05 single point, 2 runs (56 atoms, 4 k-points, spin-polarised, light settings): 3.9 to 5.7 h each on 32 vCPUs.", "The learned potential PET-OMat, finite-difference Hessian to precondition DFT's relaxation, 6 runs (56 atoms): 17 to 30 s each on 4 vCPUs, summing to 2.4 min.", "VASP, AM05 relaxation, 6 runs (56 atoms): from 56 min (4 k-points, 6 steps) to 4.6 h (4 k-points, 17 steps) on 32 vCPUs, summing to 16 h.", "VASP, AM05 single point with band energies (56 atoms, 6 k-points, bands at 36 k-points): 1.8 h on 32 vCPUs (AMD EPYC).", "Together these used 890 vCPU-hours."]}}